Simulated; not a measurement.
{"formula": "Cs2IrF7", "space_group": "C2/c", "property": "Mössbauer parameters", "of": {"nucleus": "193Ir"}, "method": {"name": "r²SCAN", "program": "dft", "known_error": "These runs use's own PAW data, which differ from the ground state's."}, "notes": ["Spin–orbit coupling is left out, which can move the gradients at and beside Ir. In our tests it moved some heavy elements' by next to nothing, and Bi's in Bi₂Se₃ by over half.", "The remaining notes are on the crystal's structure and ground state.", "In our tests on compounds of Rh, Ir, Pd, Pt or Au with oxygen or a halogen, the gap in r²SCAN was typically 30 to 50% narrower than HSE06's, which may itself be too wide.", "With spin–orbit coupling a gap in r²SCAN is usually too narrow, so it needn't be nearer the real one than the gap without."], "values": {"sites": {"Ir": {"isomer_shift_mm_per_s": -0.91, "quadrupole_splitting_mm_per_s": -10.93, "Vzz_1e21_V_per_m2": -70.7, "asymmetry": 0.1, "Vzz_axis": "towards a neighbouring F"}}}, "structure": {"cell": {"a": 14.977, "b": 6.304, "c": 10.453, "beta": 132.1}, "sites": [["Cs", "8f", 0.1705, 0.0387, 0.0836], ["Ir", "4e", 0, 0.4772, 0.25], ["F", "4e", 0, 0.17, 0.25], ["F", "8f", 0.0654, 0.2726, 0.7281], ["F", "8f", 0.0742, 0.3835, 0.1646], ["F", "8f", 0.1584, 0.4722, 0.4888]], "relaxed_in": "r²SCAN", "starting_structure": "a calculated one from the Alexandria database"}, "ground_state": {"method": "r²SCAN", "program": "dft", "energy_above_hull_meV_per_atom": 23, "magnetic_order": "none"}, "notes_on_the_results": {"notes": ["The parameters are for atoms at rest. Velocities are for the γ ray of 73 keV. The splitting has the sign of eQVzz, for the ground level's tabulated quadrupole moment Q of +751 mb (Stone, IAEA, INDC(NDS)-0833, 2021).", "By Löwdin's projections in the DFT code, Ir's d orbitals hold 6.48 electrons, and dxy + dx²−y² − (dxz + dyz)/2 − dz² is −1.03, with z along the axis of Vzz. These counts move charge from anions to cations, so they compare only between sites with like neighbours, and to about 0.03 electron. A positive imbalance makes Vzz more positive, but uneven p orbitals, which aren't counted, often outweigh it.", "The isomer shift is against Ir metal, from the density at the nucleus by a straight line that is fitted to the measured shifts of 7 sites. So few sites make the known error itself unsure, and five of them are complex ions, which we calculated in salts of our own choice."]}, "run_times": {"this_property": ["r²SCAN single point with electric field gradients (20 atoms, 108 k-points): 47 s on 4 vCPUs (Intel Xeon).", "r²SCAN single point (20 atoms, 108 k-points): 13 s on 16 vCPUs (Intel Xeon).", "Together these used 6.6 vCPU-minutes."]}}